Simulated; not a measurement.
{"formula": "Hf2AsTe2", "space_group": "R-3m", "property": "relaxed structure and formation energy", "method": {"name": "r²SCAN+rVV10", "program": "dft", "known_error": "On layered crystals in our tests, it missed measured formation enthalpies by 0.08 eV per atom and volumes by 1.9% on average. Its competing phases and elements may have used one too. Put on one zero, their energies agreed within 0.13 meV per atom in nine of ten, but about one magnetic run in fifty ended in another state."}, "notes": ["A learned potential took the relaxation's first steps, and DFT finished it. No distortion of lower symmetry was looked for, except any that an order of spins or orbitals brings, so the crystal may be unstable against one.", "The values with spin–orbit coupling rest on a further run, with no atom moved. All the others leave it out.", "The hull is built from a list of measured and predicted phases of these elements, in the same method. Most of those were relaxed by a learned potential and then loosely by DFT, which in a few left the potential's cell as it was.", "In our tests the cohesive energies of 22 transition metals missed by 0.4 eV per atom on average, and a compound carries its elements' errors in proportion.", "The states at the Fermi level are averaged over about 0.1 eV.", "The formation energy is relative to hcp Hf, grey As and trigonal Te.", "Our list of phases has no other structure of this formula, so none was compared."], "structure": {"cell": {"a": 3.876, "c": 29.724}, "sites": [["Hf", "6c", 0, 0, 0.3839], ["As", "3a", 0, 0, 0], ["Te", "6c", 0, 0, 0.2221]], "relaxed_in": "r²SCAN+rVV10", "before_relaxation": {"source": "a calculated one, made by putting other elements into a structure from the Materials Project or the Crystallography Open Database and relaxing it with the learned potential PET-OMat", "space_group": "R-3m", "cell": {"a": 3.896, "c": 32.341}, "sites": [["Hf", "6c", 0, 0, 0.3796], ["As", "3a", 0, 0, 0], ["Te", "6c", 0, 0, 0.2306]]}}, "values": {"formation_energy_eV_per_atom": -1.065, "energy_above_hull_meV_per_atom": 0, "cohesive_energy_eV_per_atom": 5.35, "band_gap_eV": 0.0, "states_at_fermi_level_per_eV_per_atom": 0.29, "unenhanced_sommerfeld_coefficient_mJ_per_K2_per_mol_of_atoms": 0.67, "density_g_per_cm3": 8.85, "volume_Å3_per_atom": 25.78, "magnetic_order": "none", "formation_energy_with_spin_orbit_eV_per_atom": -1.061, "band_gap_with_spin_orbit_eV": 0.0, "states_at_fermi_level_with_spin_orbit_per_eV_per_atom": 0.3, "dimensions_of_bonding": 2, "is_polar": false, "nearest_neighbours_Å": {"Hf–As": 2.7, "Hf–Te": 2.87}, "neighbours": {"Hf": "3 As at 2.70 Å and 3 Te at 2.87 Å [HfAs₃Te₃ octahedron, angles 85 to 92°]", "As": "6 Hf at 2.70 Å", "Te": "3 Hf at 2.87 Å"}, "shortest_distances_of_other_pairs_Å": {"Hf–Hf": 3.75}, "lowest_mixture_of_other_formulas": [{"formula": "HfTe2", "space_group": "P-3m1", "share_of_atoms": 0.6, "formation_energy_eV_per_atom": -0.981, "structure_is_from": "the Materials Project"}, {"formula": "HfAs", "space_group": "P6_3/mmc", "share_of_atoms": 0.4, "formation_energy_eV_per_atom": -1.174, "structure_is_from": "the Materials Project"}], "energy_above_that_mixture_meV_per_atom": -7}, "notes_on_the_results": {"notes": ["Through its 3 As and 3 Te, Hf shares edges with 9 Hf, and corners with 3 Hf (Hf–As–Hf 180°).", "The strongest bonds, judged by their lengths, form layers, and the shortest contact between those is Te–Te at 3.98 Å.", "No lower state came from starting with parallel spins."]}, "run_times": {"relaxation_and_ground_state": ["r²SCAN+rVV10 single point, 4 runs (5 atoms): from 5 s (100 k-points, spin-polarised) to 11 s (338 k-points, spin-polarised, light settings) on 4 vCPUs, summing to 33 s.", "r²SCAN+rVV10 relaxation, 2 runs (5 atoms): 16 s (432 k-points, 7 steps) and 37 s (784 k-points, 5 steps) on 4 vCPUs.", "r²SCAN+rVV10 single point with band energies (5 atoms, 432 k-points, bands at 208 k-points): 36 s on 4 vCPUs (Intel Xeon Platinum 8259CL).", "r²SCAN+rVV10 single point with density of states (5 atoms, 169 k-points, 1,352-point k-mesh for the density of states): 8 s on 4 vCPUs (Intel Xeon 6975P-C).", "r²SCAN+rVV10+SOC single point with density of states (5 atoms, 169 k-points, 1,352-point k-mesh for the density of states): 11 s on 16 vCPUs (Intel Xeon).", "Together these used 12 vCPU-minutes."]}}